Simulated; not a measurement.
{"formula": "Bi2Cu9Ti12O36", "space_group": "P-3", "property": "magnetic ground state among collinear orders", "method": {"name": "r²SCAN+U (U = 3 eV on Cu and 1.4 eV on Ti)", "program": "dft", "known_error": "It can choose the wrong order, or give one to a crystal that really has none, and on three antiferromagnets of divalent Cu in our tests, r²SCAN with a U made the strongest coupling 1.3 to 1.9 times the measured one. Its competing phases and elements may have used any of our builds. Put on one zero, their energies agreed within 0.13 meV per atom in nine of ten, but about one magnetic run in fifty ended in another state."}, "notes": ["The moments are spins alone, and a site's is that within a sphere whose radius is about 0.4 of its atom's shortest bond.", "A label such as Cu1 counts that element's sites, in the structure's order.", "The values with spin–orbit coupling rest on a further run, with no atom moved and the spins started along c. All the others leave it out.", "In our tests on ten oxides and oxychlorides of divalent Cu, the gap in r²SCAN with a U missed measured ones by 0.4 eV on average, and was from 1.0 too narrow to 0.4 too wide.", "Where Cu is beyond divalent, the gap and the moments can be false: r²SCAN with a U gave both to LaCuO₃, whose films are paramagnetic metals (Wang et al., arXiv:2504.07369, 2025)."], "caution": "Some of these results are doubtful; see the notes after them.", "structure": {"cell": {"a": 10.474, "c": 6.448}, "sites": [["Bi", "2d", "1/3", "2/3", 0.2881], ["Cu", "3e", 0.5, 0, 0], ["Cu", "6g", 0.1675, 0.335, 0.6613], ["Ti", "1b", 0, 0, 0.5], ["Ti", "2d", "1/3", "2/3", 0.8169], ["Ti", "3f", 0.5, 0, 0.5], ["Ti", "6g", 0.1581, 0.3167, 0.1638], ["O", "6g", 0.0173, 0.1642, 0.3313], ["O", "6g", 0.0444, 0.2684, 0.9128], ["O", "6g", 0.0712, 0.4454, 0.2505], ["O", "6g", 0.1121, 0.7076, 0.4133], ["O", "6g", 0.1715, 0.5233, 0.6557], ["O", "6g", 0.193, 0.6849, 0.0138]], "relaxed_in": "r²SCAN+U (U = 3 eV on Cu and 1.4 eV on Ti)", "starting_structure": "a calculated one from the Materials Project"}, "values": {"magnetic_order": "antiferromagnetic", "kind_of_order_is_decided_in_this_method": true, "net_moment_μB_per_formula_unit": 0.0, "site_moments_μB": {"Cu1": [0.69, -0.69], "Cu2": [0.69, -0.69], "O1": [0.05, -0.05], "O2": [0.05, -0.05], "O3": [0.07, -0.07], "O4": [0.07, -0.07], "O5": [0.06, -0.06], "O6": [0.07, -0.07]}, "with_spin_orbit": {"sizes_of_spin_moments_μB": {"Cu": 0.69}}, "without_it_on_the_same_k_points": {"sizes_of_spin_moments_μB": {"Cu": 0.69}}, "list_of_orders": [{"order": "the ground state's order (spins opposed in all of the Cu2–Cu2 pairs at 3.68 Å and all of the Cu1–Cu2 pairs at 3.72 Å)", "energy_meV_per_magnetic_atom": -2.8}, {"order": "spins opposed in all of the Cu2–Cu2 pairs at 3.68 Å and none of the Cu1–Cu2 pairs at 3.72 Å", "energy_meV_per_magnetic_atom": -1.3}, {"order": "spins opposed in none of the Cu2–Cu2 pairs at 3.68 Å and half of the Cu1–Cu2 pairs at 3.72 Å", "energy_meV_per_magnetic_atom": -1.2}, {"order": "parallel spins", "energy_meV_per_magnetic_atom": 0}]}, "ground_state": {"method": "r²SCAN+U", "program": "dft", "energy_above_hull_meV_per_atom": 17}, "notes_on_the_results": {"notes": ["By their coarse meshes of k-points, the list's energies can be several meV off.", "Spins are opposed in all of the Cu2–Cu2 pairs at 3.68 Å and in all of the Cu1–Cu2 pairs at 3.72 Å. The spins form alternating (001) layers, 2.2 Å apart.", "This is the lowest state found from 53 collinear starts. The list's distances and energies, per Cu, are from rougher runs with fewer k-points, on the structure relaxed from parallel spins. With the full k-points, and relaxed only where that promised a gain, this state lies 2.8 meV per Cu below parallel spins. Relaxing this order promised next to no gain, so its structure is the one to which the parallel start relaxed. The list leaves out further states, from −1.2 up.", "The electrons with a U may settle in several states, and this is the lowest that a search found in this cell."]}}